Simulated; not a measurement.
{"formula": "ScHf2Al9", "space_group": "P4/mmm", "property": "plasma frequency and Fermi velocity", "method": {"name": "r²SCAN", "program": "The DFT code and BoltzTraP2 26.3.1", "known_error": "In our tests on 28 metals, its plasma frequencies missed the measured ones by 13% in the median and were mostly too high, most of all in the magnets Fe and FeSn, at 1.7 and 2.6 times the measured."}, "notes": ["BoltzTraP2 interpolated the bands from 676 irreducible k-points. The sums over the Fermi surface are at 300 K, without spin–orbit coupling. The plasma frequency is Drude's, unscreened. All electrons are taken to have one mean free path λ, which isn't calculated. Correlations that make electrons heavier are left out."], "values": {"plasma_frequency_eV": 6.04, "rms_fermi_velocity_1e5_m_per_s": 8.52, "resistivity_times_mean_free_path_1e-16_ohm_m2": 12.5, "lowest_plasma_frequency_eV": 5.96, "highest_plasma_frequency_eV": 6.08, "resistivity_times_mean_free_path_along_best_axis_1e-16_ohm_m2": 12.0, "resistivity_times_mean_free_path_along_worst_axis_1e-16_ohm_m2": 13.4}, "structure": {"cell": {"a": 4.064, "c": 12.23}, "sites": [["Sc", "1a", 0, 0, 0], ["Hf", "2g", 0, 0, 0.3337], ["Al", "1c", 0.5, 0.5, 0], ["Al", "2e", 0, 0.5, 0.5], ["Al", "2h", 0.5, 0.5, 0.334], ["Al", "4i", 0, 0.5, 0.1669]], "relaxed_in": "r²SCAN", "starting_structure": "a calculated one from the Alexandria database"}, "ground_state": {"method": "r²SCAN", "program": "dft", "energy_above_hull_meV_per_atom": 14, "magnetic_order": "none"}, "notes_on_the_results": {"notes": ["The plasma frequency is 6.08 eV in the ab plane and 5.96 along c, with a root mean square of 6.04. On their own k-mesh, these sums have 0.32 states per eV and atom at the Fermi level.", "The resistivity times λ is 12.0 × 10⁻¹⁶ Ω m² in the ab plane and 13.4 along c, with a harmonic mean of 12.5."]}, "run_times": {"this_property": ["r²SCAN single point with band energies (12 atoms, 256 k-points, bands at 50 k-points): 15 s on 4 vCPUs (Intel Xeon).", "r²SCAN single point with band energies, 6 runs (12 atoms, 256 k-points): from 8 s (bands at 112 k-points) to 27 s (bands at 676 k-points) on 16 vCPUs (Intel Xeon), summing to 81 s.", "BoltzTraP2, band interpolation and Boltzmann transport, 4 runs (12 atoms): from 11 s (6 bands, 50 irreducible k-points) to 19 s (7 bands, 270 irreducible k-points) on 4 vCPUs (AMD EPYC), summing to 60 s.", "Together these used 27 vCPU-minutes."]}}